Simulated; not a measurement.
{"series": "Ir adatoms at steps of Pt", "what_changes": "the step", "about": "These values are gathered from the members' own records, and the series may have further members that aren't given here. A pair of members is compared in the methods that have both. The methods disagree on it if two put it in opposite orders, each by more than any stated margin, and it's otherwise too close to tell if one is within that margin. Signs are counted likewise. A percentage is null where the mean size is within the margin. Agreement between methods doesn't show that they're right.", "quantities": [{"quantity": "barrier for hopping along the step's foot, in eV", "methods_and_checks": ["Plane-wave PAW in the DFT code. Sites and paths were searched on a learned potential that was corrected to each member's first method, and were converged in every semilocal one, while any hybrid's values are single points. The steps lie only four to six rows apart, and wider terraces weren't tried. That, the slab's thinness and its k-mesh can each move a small value by a large part of itself. A barrier for hopping is the highest saddle on the lowest route that was found from the adatom's lowest site to a copy of it, less that site's energy. Against 5 measured barriers along steps, r²SCAN+rVV10's median error is 35% (0.27 eV), and against 10 measured Ehrlich–Schwoebel barriers it is 0.15 eV (120% of their mean size), with 0.68 eV the worst. PBEsol's are 39% and 136%, and RPBE's 30% and 98%. Always guessing the median measured value would err by 18% and 0.05 eV (44%), so both miss our marks. It was noticed afterwards that one measured descent probably counts from a trap at the step's brink. Counted so, r²SCAN+rVV10's median error falls to 0.10 eV (85%), which still misses. Real steps have kinks, at which descent can be easier."], "members": [{"member": "a B step (with a triangular microfacet) of Pt(111)", "note": "Its own record lists a doubt.", "PBEsol": 0.843, "r²SCAN+rVV10": 0.764, "RPBE": 0.675}, {"member": "a close-packed step of Pt(100)", "note": "Its own record lists a doubt, and the adatom is only metastable on the surface.", "r²SCAN+rVV10": 0.971, "PBEsol": 1.013, "RPBE": 0.88}, {"member": "an A step (with a square microfacet) of Pt(111)", "note": "Its own record lists a doubt.", "PBEsol": 1.113, "r²SCAN+rVV10": 1.043, "RPBE": 0.98}], "agreement": {"margin": 0.02, "all methods": {"on_each_member's_sign": {"agree": 3, "disagree": 0}, "on_each_pair's_order": {"agree": 3, "disagree": 0}}, "r²SCAN+rVV10 against PBEsol": {"on_each_member's_sign": {"agree": 3, "disagree": 0}, "on_each_pair's_order": {"agree": 3, "disagree": 0}, "mean_difference": -0.0637, "mean_absolute_difference_as_percent_of_the_mean_size": 6.4, "mean_absolute_difference_in_changes_between_members_as_percent_of_their_mean_size": 13.7}, "RPBE against PBEsol": {"on_each_member's_sign": {"agree": 3, "disagree": 0}, "on_each_pair's_order": {"agree": 3, "disagree": 0}, "mean_difference": -0.145, "mean_absolute_difference_as_percent_of_the_mean_size": 14.6, "mean_absolute_difference_in_changes_between_members_as_percent_of_their_mean_size": 13.0}}}, {"quantity": "Ehrlich–Schwoebel barrier, by a hop, in eV", "methods_and_checks": ["Plane-wave PAW in the DFT code. Sites and paths were searched on a learned potential that was corrected to each member's first method, and were converged in every semilocal one, while any hybrid's values are single points. The steps lie only four to six rows apart, and wider terraces weren't tried. That, the slab's thinness and its k-mesh can each move a small value by a large part of itself. An Ehrlich–Schwoebel barrier is the descent's saddle less that of the terrace's hop. Against 5 measured barriers along steps, r²SCAN+rVV10's median error is 35% (0.27 eV), and against 10 measured Ehrlich–Schwoebel barriers it is 0.15 eV (120% of their mean size), with 0.68 eV the worst. PBEsol's are 39% and 136%, and RPBE's 30% and 98%. Always guessing the median measured value would err by 18% and 0.05 eV (44%), so both miss our marks. It was noticed afterwards that one measured descent probably counts from a trap at the step's brink. Counted so, r²SCAN+rVV10's median error falls to 0.10 eV (85%), which still misses. Real steps have kinks, at which descent can be easier."], "members": [{"member": "a B step (with a triangular microfacet) of Pt(111)", "note": "Its own record lists a doubt.", "PBEsol": 0.212}, {"member": "a close-packed step of Pt(100)", "note": "Its own record lists a doubt, and the adatom is only metastable on the surface.", "PBEsol": 0.102, "RPBE": -0.034}, {"member": "an A step (with a square microfacet) of Pt(111)", "note": "Its own record lists a doubt.", "PBEsol": 0.048, "RPBE": -0.03}]}, {"quantity": "Ehrlich–Schwoebel barrier, by exchange, in eV", "methods_and_checks": ["Plane-wave PAW in the DFT code. Sites and paths were searched on a learned potential that was corrected to each member's first method, and were converged in every semilocal one, while any hybrid's values are single points. The steps lie only four to six rows apart, and wider terraces weren't tried. That, the slab's thinness and its k-mesh can each move a small value by a large part of itself. An Ehrlich–Schwoebel barrier is the descent's saddle less that of the terrace's hop. Against 5 measured barriers along steps, r²SCAN+rVV10's median error is 35% (0.27 eV), and against 10 measured Ehrlich–Schwoebel barriers it is 0.15 eV (120% of their mean size), with 0.68 eV the worst. PBEsol's are 39% and 136%, and RPBE's 30% and 98%. Always guessing the median measured value would err by 18% and 0.05 eV (44%), so both miss our marks. It was noticed afterwards that one measured descent probably counts from a trap at the step's brink. Counted so, r²SCAN+rVV10's median error falls to 0.10 eV (85%), which still misses. Real steps have kinks, at which descent can be easier."], "members": [{"member": "a B step (with a triangular microfacet) of Pt(111)", "note": "Its own record lists a doubt.", "PBEsol": -0.189}, {"member": "a close-packed step of Pt(100)", "note": "Its own record lists a doubt, and the adatom is only metastable on the surface.", "PBEsol": -0.908, "RPBE": -0.822}, {"member": "an A step (with a square microfacet) of Pt(111)", "note": "Its own record lists a doubt.", "PBEsol": -0.51, "RPBE": -0.462}]}, {"quantity": "energy at the step's foot, from the terrace, in eV", "methods_and_checks": ["Plane-wave PAW in the DFT code. Sites and paths were searched on a learned potential that was corrected to each member's first method, and were converged in every semilocal one, while any hybrid's values are single points. The steps lie only four to six rows apart, and wider terraces weren't tried. That, the slab's thinness and its k-mesh can each move a small value by a large part of itself. It is negative where the step's foot binds the adatom more strongly than the terrace does. It wasn't checked against measurements."], "members": [{"member": "a B step (with a triangular microfacet) of Pt(111)", "note": "Its own record lists a doubt."}, {"member": "a close-packed step of Pt(100)", "note": "Its own record lists a doubt, and the adatom is only metastable on the surface."}, {"member": "an A step (with a square microfacet) of Pt(111)", "note": "Its own record lists a doubt."}]}, {"quantity": "adsorption energy at the step's foot, in eV", "methods_and_checks": ["Plane-wave PAW in the DFT code. Sites and paths were searched on a learned potential that was corrected to each member's first method, and were converged in every semilocal one, while any hybrid's values are single points. The steps lie only four to six rows apart, and wider terraces weren't tried. That, the slab's thinness and its k-mesh can each move a small value by a large part of itself. An adsorption energy is from the clean slab and the free atom, and is negative where the atom binds. Against 26 measured adsorption energies of metal atoms, nearly all on metals, r²SCAN+rVV10's median error is 26% (0.53 eV; always guessing the measured median gives 15%), and it binds too strongly in 21. That misses our mark of 10%."], "members": [{"member": "a B step (with a triangular microfacet) of Pt(111)", "note": "Its own record lists a doubt.", "PBEsol": -6.657, "r²SCAN+rVV10": -5.943, "RPBE": -4.956}, {"member": "a close-packed step of Pt(100)", "note": "Its own record lists a doubt, and the adatom is only metastable on the surface.", "r²SCAN+rVV10": -6.286, "PBEsol": -6.992, "RPBE": -5.299}, {"member": "an A step (with a square microfacet) of Pt(111)", "note": "Its own record lists a doubt.", "PBEsol": -6.963, "r²SCAN+rVV10": -6.228, "RPBE": -5.275}], "agreement": {"margin": 0.02, "all methods": {"on_each_member's_sign": {"agree": 3, "disagree": 0}, "on_each_pair's_order": {"agree": 3, "disagree": 0}}, "r²SCAN+rVV10 against PBEsol": {"on_each_member's_sign": {"agree": 3, "disagree": 0}, "on_each_pair's_order": {"agree": 3, "disagree": 0}, "mean_difference": 0.718, "mean_absolute_difference_as_percent_of_the_mean_size": 10.5, "mean_absolute_difference_in_changes_between_members_as_percent_of_their_mean_size": 8.7}, "RPBE against PBEsol": {"on_each_member's_sign": {"agree": 3, "disagree": 0}, "on_each_pair's_order": {"agree": 3, "disagree": 0}, "mean_difference": 1.69, "mean_absolute_difference_as_percent_of_the_mean_size": 24.7, "mean_absolute_difference_in_changes_between_members_as_percent_of_their_mean_size": 3.9}}}]}